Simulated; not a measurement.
{"formula": "Sr2ScGaSe5", "space_group": "Cmc2_1", "property": "large polarons", "method": {"name": "r²SCAN+rVV10, by Fröhlich's model and Feynman's solution of it, from the band masses, the Born charges and the vibrations at Γ, with the response to a field in r²SCAN", "program": "dft", "known_error": "In our tests on six simple semiconductors and halides, the electrons' coupling lay within 20% of the value that follows from measurements in five (listed by Devreese, arXiv:cond-mat/0004497) and was half of it in CuCl (whose measured phonon we took from memory), and holes, edges of d or f bands and compounds of Pb, Bi or Po weren't tested."}, "notes": ["Spin–orbit coupling is left out. Where an edge is made of the levels of Se, other than s levels, it can change that carrier's mass severalfold, and the other values change with the mass.", "Masses are in electron masses, at the polar phonons' energy from each band edge, and α is the Fröhlich coupling. The model leaves out short-range forces, which can trap a carrier whatever its α.", "Here k is in the reciprocal vectors of the cell that is given.", "The remaining notes are on the crystal's structure and ground state.", "The gap in r²SCAN+rVV10 is typically 20 to 30% too narrow, by our tests."], "values": {"electron_frohlich_coupling": 1.21, "electron_polaron_binding_meV": 30, "electron_polaron_mass_m_e": 0.38, "hole_frohlich_coupling": 2.01, "hole_polaron_binding_meV": 51, "hole_polaron_mass_m_e": 1.6, "mean_longitudinal_polar_phonon_meV": 25}, "structure": {"cell": {"a": 4.007, "b": 18.112, "c": 12.685}, "sites": [["Sr", "4a", 0, 0.119, 0], ["Sr", "4a", 0, 0.1292, 0.3636], ["Sc", "4a", 0, 0.2091, 0.6585], ["Ga", "4a", 0, 0.4404, 0.2501], ["Se", "4a", 0, 0.0491, 0.6397], ["Se", "4a", 0, 0.2924, 0.0183], ["Se", "4a", 0, 0.3112, 0.3098], ["Se", "4a", 0, 0.3522, 0.679], ["Se", "4a", 0, 0.4982, 0.9126]], "relaxed_in": "r²SCAN+rVV10", "starting_structure": "a calculated one from the Alexandria database"}, "ground_state": {"method": "r²SCAN+rVV10", "program": "dft", "energy_above_hull_meV_per_atom": 8, "magnetic_order": "none"}, "notes_on_the_results": {"notes": ["ε∞ is 6.36 and ε₀ is 14.1, and 1/ε∞ − 1/ε₀, as a mean over directions, is 0.0865. The longitudinal polar modes that screen most lie between 10 and 36 meV. One mean stands for them only roughly.", "Electrons, at Γ: the conductivity mass is 0.30, and α uses ⟨√m⟩² = 0.33. Summed over the polar modes, α is 1.21, and with a mean phonon of 24 meV the length √(ħ/2mω) is 21.8 Å. The polaron is bound by 30.1 meV, and its mass is 0.38. With the band's anisotropy, the coupling adds to the polaron's mass, to first order, as α = 1.39 would in a round band. By direction and band, the masses run from about 0.16 to 1.0 or more, so one mass stands for them only roughly. Another valley at the zone-boundary point k = (0, 1, 0), 0.06 eV further from the gap, is left out.", "Holes, at Γ: the conductivity mass is 0.93, and α uses ⟨√m⟩² = 0.93, over 2 bands. Summed over the polar modes, α is 2.01, and with a mean phonon of 25 meV the length √(ħ/2mω) is 12.9 Å. The polaron is bound by 50.8 meV, and its mass is 1.6. With the band's anisotropy, the coupling adds to the polaron's mass, to first order, as α = 2.66 would in a round band. The bands' mixing, which is left out, would make the polaron heavier. By direction and band, the masses run from about 0.24 to 2.2 or more, so one mass stands for them only roughly. The band is no ellipsoid, and by a rough estimate its warping could change the polaron's mass by a tenth to a fifth.", "Each band within 0.12 eV of an edge is calculated out to 0.4 Å⁻¹ from it, and interpolated smoothly between the calculated directions. The conductivity mass is from the carriers' mean squared speed in those bands, by Boltzmann's weights. Their kT is set to two fifths of the phonons' energy, so that a parabolic band's current would be carried at that energy.", "For the coupling and the range of masses, a band is taken as a parabola in each direction, which understates α and the polaron's mass where it flattens further out. Where it doesn't reach the phonons' energy, the parabola is fitted where it comes nearest to that, and is rough. In the coupling, a split-off band counts by its Boltzmann factor at 300 K, or is left out if it's over 0.04 eV away and flat in some direction. A polaron's mass is the conductivity mass times the factor that Feynman's whole solution gives for the ellipsoid that best fits its band."]}, "run_times": {"this_property": ["r²SCAN+rVV10 finite-difference Γ-point phonons with their ground state (18 atoms, 40 k-points): 2.8 min on 16 vCPUs (AMD EPYC).", "r²SCAN DFPT permittivity and Born charges with their ground state (18 atoms, 40 k-points, further k-points of its own for the field's response): 77 s on 16 vCPUs (AMD EPYC).", "r²SCAN+rVV10 single point with band energies (18 atoms, 20 k-points, bands at 56 k-points): 53 s on 16 vCPUs (Intel Xeon).", "r²SCAN+rVV10 single point with band energies, 3 runs (18 atoms, 20 k-points, bands at 4 k-points): 30 to 33 s each on 4 vCPUs (Intel Xeon), summing to 96 s.", "Together these used 85 vCPU-minutes."]}}